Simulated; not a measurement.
{"material": "amorphous SiO₂/largely crystalline HfO₂ with an oxide layer of 50% Sn and 50% Te", "family": "dipole layers between amorphous silica and largely crystalline hafnia", "design": {"dopant": "Sn", "codopant": "Te", "share": 50}, "added_cations_1e14_per_cm2": {"Sn": 3.63, "Te": 3.63}, "method": "Learned potentials made this structure. NEP89 quenched the two films, and PET-MAD relaxed them, and then, with every mass set to 25 u, melted the middle of the stack at 5000 K, held it at 3200 K for 4.5 ps, cooled it to 1400 K in 9 ps and then to 100 K, and relaxed it. r²SCAN at 500 eV (PAW, Γ point, dipole correction) then relaxed it for up to 12 steps, towards 0.12 eV/Å. Atoms tagged 0 stayed where the potentials put them, and those tagged 2 moved as one body. The undoped stacks' and crystalline oxides' values were calculated beforehand in the DFT code, with the same PAW files. A threshold shift is the vacuum step of a blank, which is the same stack with a layer of HfO₂, less this stack's.", "check_against_measurements": "This method missed its check: for six elements, differences between mean shifts were 0.32 V off, where 0.25 was allowed and predicting no change gives 0.44. That supports a large change's direction, and not its size. The other quantities are unchecked. No measured shift was compared for Sn. No measured shift was compared for Te.", "limits": "There is no silicon channel, gate metal or fixed charge, and the layer was put at the interface by hand. The potentials have no explicit long-range electrostatics. PET-MAD's energies favour large dipoles more than r²SCAN's do, so it probably exaggerates differences between layers. The slab's free faces can set its gap. The melt's height is fixed by an assumed volume for each oxide, which the added thickness mostly repeats.", "note": "This is one small glass. Its step scatters from glass to glass by 0.6 to 1.2 V, depending on the layer, so only the mean of many is a prediction. A state's shares are as the DFT code divides it among the atoms, and another division would give other shares.", "zero_of_the_shifts": "The blank only adds HfO₂ to HfO₂, which should shift nothing, yet its vacuum step lies 0.26 ± 0.05 V from that of the stack with no layer, for an unknown cause. So the zero of these shifts is unsure by about that much, and those from the blank were mostly more negative than the measured ones.", "threshold_shift_of_all_cells_V": {"mean": -0.39, "standard_error": 0.078, "cells": 126, "mean_from_the_stack_with_no_layer": -0.134}, "r2SCAN": {"vacuum_step_hafnia_less_silica_eV": -0.551, "slab_gap_eV": 3.13, "highest_filled_state_shares": {"O": 0.88, "Si": 0.0, "Hf": 0.04, "Te": 0.08, "Sn": 0.0}, "lowest_empty_state_shares": {"O": 0.5, "Si": 0.0, "Hf": 0.18, "Te": 0.09, "Sn": 0.23}, "threshold_shift_V": -0.551, "largest_force_left_eV_per_angstrom": 0.081, "dopants": {"Sn": {"effective_coordination_number": 5.12, "oxygen_bond_angstrom": 2.045, "share_of_its_oxygens_on_Si": 0.18, "share_of_its_oxygens_on_Hf": 0.77}, "Te": {"effective_coordination_number": 3.68, "oxygen_bond_angstrom": 1.957, "share_of_its_oxygens_on_Si": 0.07, "share_of_its_oxygens_on_Hf": 0.8}}, "Si_O_Si_bridges": 45, "oxygens_on_one_Si": 6, "O_O_bonds": 0}, "structure_from_the_learned_potentials": {"cell_angstrom": [10.5, 10.5, 30.0], "elements": "O Si O Si O O Si Si O Si O Si O O O O Si O O O O Si Si O O O Si O O O O O Si O O O O Si O O O O Si O O Si Si Si O O O Si O O Si O O O O O O Si Si O O O O O Si Si Si Si O O O O O Hf O Hf O Hf O O O O Hf O O O Hf O O O Hf Hf O O O O O Hf O O O Hf O O O O O Hf Hf Hf Hf Hf Hf O O Hf O O O O Hf Hf O Hf O O Hf O Hf O O O O Hf Hf Hf O O O O O O O O O Te O O Sn O Te O Te O O Te O Sn O O Sn O Sn O", "tags": "110001111000001110101000011001101010100010010100000011001001111111111100121211121111221212211211111221221222122112122122212212122222111122121211111111111111111111111111", "positions_angstrom": [[2.289, 10.345, 13.152], [6.882, 2.264, 11.341], [5.775, 4.204, 5.676], [0.482, 7.724, 6.319], [7.397, 4.171, 7.686], [2.802, 3.746, 10.097], [5.526, 10.41, 10.878], [1.814, 10.26, 14.719], [6.924, 3.497, 12.364], [7.151, 4.893, 6.239], [1.87, 5.605, 8.554], [2.647, 4.184, 8.565], [4.549, 8.046, 6.577], [10.038, 4.964, 7.55], [6.984, 2.649, 9.778], [6.981, 5.334, 10.639], [6.312, 6.623, 9.965], [0.224, 9.252, 5.775], [7.553, 7.681, 9.866], [6.677, 8.81, 7.69], [5.553, 1.378, 11.545], [1.114, 0.074, 6.227], [10.056, 5.0, 5.919], [2.691, 8.866, 8.48], [0.391, 0.531, 7.595], [1.185, 4.723, 12.003], [2.546, 3.831, 11.692], [0.072, 7.45, 7.895], [1.223, 1.496, 5.446], [10.216, 5.796, 10.077], [0.16, 1.05, 12.291], [8.544, 4.627, 5.415], [2.927, 9.533, 9.923], [0.797, 4.043, 5.439], [2.41, 2.288, 12.151], [3.434, 2.932, 5.73], [6.888, 10.166, 10.037], [5.918, 7.465, 7.208], [4.088, 4.281, 7.829], [10.306, 6.548, 5.437], [2.978, 8.38, 11.069], [8.363, 1.619, 7.78], [0.286, 5.98, 8.575], [9.767, 3.301, 11.031], [2.669, 10.062, 6.281], [7.359, 5.041, 12.196], [9.507, 0.617, 8.403], [7.537, 9.067, 9.036], [5.611, 6.534, 8.5], [2.092, 7.518, 6.267], [8.942, 9.605, 8.508], [4.738, 3.371, 6.633], [8.146, 1.362, 11.81], [9.905, 1.097, 9.851], [7.131, 2.637, 8.17], [1.788, 3.089, 7.692], [8.975, 5.356, 12.346], [5.706, 2.26, 7.403], [6.842, 6.506, 6.271], [6.516, 5.818, 13.334], [4.36, 10.271, 9.78], [9.614, 1.711, 11.278], [4.311, 8.035, 11.931], [5.155, 7.024, 11.002], [3.811, 4.471, 12.425], [5.245, 9.367, 12.087], [0.946, 8.866, 14.889], [1.925, 0.156, 10.531], [1.74, 0.835, 12.003], [10.184, 4.813, 11.373], [1.808, 2.898, 6.055], [3.081, 8.616, 6.915], [0.232, 5.508, 18.867], [2.092, 9.023, 24.581], [0.114, 2.761, 18.496], [5.592, 9.021, 24.577], [2.014, 7.937, 20.312], [0.519, 6.713, 20.504], [9.259, 7.985, 20.142], [3.843, 2.624, 24.143], [0.719, 4.051, 16.116], [7.191, 1.444, 17.194], [5.658, 2.686, 20.62], [7.367, 0.215, 18.921], [3.845, 4.093, 22.752], [7.344, 4.092, 22.761], [0.23, 5.914, 16.733], [2.101, 6.58, 24.526], [2.081, 0.335, 20.938], [0.342, 4.096, 22.765], [7.342, 2.619, 24.148], [10.19, 6.454, 14.824], [8.879, 4.915, 17.155], [9.092, 6.579, 24.533], [3.72, 6.896, 20.42], [5.587, 9.361, 19.181], [1.998, 2.628, 20.171], [8.605, 8.776, 14.067], [9.132, 2.698, 20.536], [2.096, 3.772, 24.573], [7.346, 1.367, 22.562], [3.853, 1.506, 20.455], [3.85, 6.621, 22.567], [0.334, 1.37, 22.567], [2.241, 1.974, 17.284], [5.595, 5.21, 23.049], [0.34, 9.342, 22.767], [7.345, 6.62, 22.571], [9.424, 7.521, 17.306], [3.841, 9.341, 22.76], [9.09, 3.77, 24.581], [7.554, 6.4, 17.275], [0.147, 2.23, 16.446], [3.844, 7.872, 24.154], [5.608, 4.283, 19.205], [0.342, 7.875, 24.161], [9.092, 5.211, 23.057], [9.135, 5.494, 20.974], [5.593, 1.327, 24.513], [7.342, 7.872, 24.157], [3.841, 1.366, 22.561], [10.365, 0.1, 18.608], [7.344, 9.339, 22.763], [5.594, 6.577, 24.527], [0.267, 1.2, 20.309], [0.341, 2.623, 24.151], [5.48, 2.092, 16.431], [5.593, 10.455, 23.044], [0.344, 6.622, 22.575], [9.09, 9.023, 24.585], [2.091, 10.459, 23.05], [5.59, 3.769, 24.574], [7.479, 6.97, 20.547], [7.308, 2.899, 18.667], [8.701, 2.126, 16.203], [5.747, 10.023, 16.896], [2.09, 1.331, 24.518], [9.09, 10.459, 23.051], [7.403, 1.563, 20.502], [2.095, 5.212, 23.051], [4.127, 0.328, 18.801], [9.088, 1.328, 24.524], [0.883, 0.998, 15.093], [7.185, 8.051, 18.594], [9.062, 0.23, 20.984], [3.832, 5.561, 18.744], [2.154, 5.48, 20.953], [3.98, 7.396, 13.36], [5.491, 5.43, 20.851], [2.166, 3.553, 18.5], [4.179, 8.034, 18.674], [5.684, 7.988, 20.706], [9.148, 4.193, 19.176], [5.561, 0.149, 20.885], [6.978, 9.326, 15.327], [6.74, 7.534, 15.771], [3.981, 6.605, 17.025], [4.042, 2.979, 18.815], [3.814, 5.185, 15.516], [10.238, 7.933, 13.73], [5.821, 5.382, 17.317], [4.607, 5.577, 13.804], [3.134, 10.157, 15.639], [8.275, 10.013, 16.552], [9.022, 9.172, 18.443], [2.059, 6.627, 17.032], [3.988, 0.895, 16.895], [7.463, 5.478, 19.189]]}, "structure_after_r2SCAN": {"cell_angstrom": [10.5, 10.5, 30.0], "elements": "O Si O Si O O Si Si O Si O Si O O O O Si O O O O Si Si O O O Si O O O O O Si O O O O Si O O O O Si O O Si Si Si O O O Si O O Si O O O O O O Si Si O O O O O Si Si Si Si O O O O O Hf O Hf O Hf O O O O Hf O O O Hf O O O Hf Hf O O O O O Hf O O O Hf O O O O O Hf Hf Hf Hf Hf Hf O O Hf O O O O Hf Hf O Hf O O Hf O Hf O O O O Hf Hf Hf O O O O O O O O O Te O O Sn O Te O Te O O Te O Sn O O Sn O Sn O", "tags": "110001111000001110101000011001101010100010010100000011001001111111111100121211121111221212211211111221221222122112122122212212122222111122121211111111111111111111111111", "positions_angstrom": [[2.58, 10.441, 13.048], [6.925, 2.264, 11.354], [5.775, 4.204, 5.676], [0.482, 7.724, 6.319], [7.397, 4.171, 7.686], [2.862, 3.806, 10.104], [5.572, 10.388, 10.893], [2.378, 10.525, 14.681], [6.93, 3.52, 12.351], [7.151, 4.893, 6.239], [1.87, 5.605, 8.554], [2.647, 4.184, 8.565], [4.549, 8.046, 6.577], [10.038, 4.964, 7.55], [6.995, 2.636, 9.78], [7.043, 5.329, 10.608], [6.318, 6.603, 9.966], [0.224, 9.252, 5.775], [7.531, 7.692, 9.875], [6.677, 8.81, 7.69], [5.624, 1.34, 11.591], [1.114, 0.074, 6.227], [10.056, 5.0, 5.919], [2.691, 8.866, 8.48], [0.391, 0.531, 7.595], [1.254, 4.835, 11.993], [2.587, 3.91, 11.698], [0.072, 7.45, 7.895], [1.223, 1.496, 5.446], [10.209, 5.779, 10.067], [0.239, 0.954, 12.282], [8.544, 4.627, 5.415], [2.961, 9.547, 9.912], [0.797, 4.043, 5.439], [2.38, 2.37, 12.111], [3.434, 2.932, 5.73], [6.927, 10.186, 10.034], [5.918, 7.465, 7.208], [4.088, 4.281, 7.829], [10.306, 6.548, 5.437], [2.999, 8.393, 11.057], [8.363, 1.619, 7.78], [0.286, 5.98, 8.575], [9.93, 3.275, 11.072], [2.669, 10.062, 6.281], [7.409, 5.055, 12.178], [9.507, 0.617, 8.403], [7.537, 9.067, 9.036], [5.611, 6.534, 8.5], [2.092, 7.518, 6.267], [8.942, 9.605, 8.508], [4.738, 3.371, 6.633], [8.217, 1.41, 11.841], [9.906, 1.09, 9.853], [7.131, 2.637, 8.17], [1.788, 3.089, 7.692], [9.021, 5.317, 12.352], [5.706, 2.26, 7.403], [6.842, 6.506, 6.271], [6.578, 5.885, 13.278], [4.41, 10.256, 9.787], [9.697, 1.693, 11.302], [4.326, 7.997, 11.91], [5.129, 6.948, 10.988], [3.854, 4.47, 12.493], [5.312, 9.292, 12.055], [1.488, 9.171, 15.016], [1.978, 0.2, 10.485], [1.83, 0.878, 11.964], [10.242, 4.822, 11.387], [1.808, 2.898, 6.055], [3.081, 8.616, 6.915], [0.982, 5.805, 18.776], [2.831, 9.309, 24.502], [0.841, 3.049, 18.374], [6.331, 9.307, 24.498], [2.76, 8.227, 20.242], [1.253, 7.01, 20.43], [9.967, 8.248, 20.053], [4.582, 2.909, 24.064], [1.431, 4.404, 15.961], [7.903, 1.722, 17.087], [6.385, 2.984, 20.568], [8.088, 0.466, 18.819], [4.584, 4.379, 22.674], [8.084, 4.378, 22.683], [0.96, 6.239, 16.661], [2.84, 6.866, 24.447], [2.822, 0.625, 20.847], [1.081, 4.382, 22.686], [8.081, 2.905, 24.069], [10.839, 6.728, 14.735], [9.614, 5.191, 17.086], [9.831, 6.865, 24.454], [4.438, 7.166, 20.356], [6.298, 9.626, 19.077], [2.728, 2.906, 20.05], [9.249, 9.054, 14.013], [9.853, 2.974, 20.411], [2.835, 4.058, 24.494], [8.085, 1.653, 22.483], [4.584, 1.769, 20.374], [4.59, 6.907, 22.488], [1.074, 1.656, 22.488], [2.963, 2.232, 17.155], [6.334, 5.496, 22.971], [1.079, 9.627, 22.689], [8.084, 6.905, 22.492], [10.131, 7.817, 17.219], [4.58, 9.627, 22.682], [9.829, 4.056, 24.502], [8.265, 6.659, 17.18], [0.842, 2.61, 16.327], [4.583, 8.158, 24.075], [6.345, 4.544, 19.138], [1.081, 8.161, 24.082], [9.831, 5.497, 22.978], [9.885, 5.768, 20.891], [6.333, 1.613, 24.434], [8.082, 8.157, 24.078], [4.58, 1.652, 22.483], [11.086, 0.347, 18.541], [8.084, 9.625, 22.684], [6.333, 6.863, 24.448], [0.999, 1.463, 20.216], [1.08, 2.909, 24.072], [6.19, 2.269, 16.269], [6.332, 10.741, 22.965], [1.084, 6.908, 22.497], [9.829, 9.308, 24.506], [2.83, 10.744, 22.971], [6.329, 4.055, 24.495], [8.172, 7.231, 20.468], [7.976, 3.139, 18.57], [9.4, 2.439, 16.124], [6.378, 10.195, 16.816], [2.83, 1.617, 24.439], [9.83, 10.745, 22.972], [8.121, 1.831, 20.417], [2.834, 5.498, 22.972], [4.822, 0.581, 18.701], [9.828, 1.614, 24.445], [1.511, 1.322, 14.994], [7.892, 8.304, 18.511], [9.79, 0.523, 20.898], [4.542, 5.813, 18.673], [2.882, 5.773, 20.871], [3.951, 7.354, 13.33], [6.249, 5.728, 20.766], [2.935, 3.796, 18.378], [4.916, 8.255, 18.549], [6.393, 8.281, 20.62], [9.913, 4.497, 19.103], [6.29, 0.438, 20.779], [7.635, 9.573, 15.25], [7.471, 7.782, 15.672], [4.679, 6.852, 16.98], [4.788, 3.222, 18.713], [4.361, 5.232, 15.68], [10.904, 8.26, 13.728], [6.534, 5.666, 17.262], [4.703, 5.59, 13.83], [3.794, 10.476, 15.443], [8.922, 10.288, 16.463], [9.72, 9.447, 18.365], [2.762, 6.992, 16.988], [4.685, 1.107, 16.779], [8.203, 5.727, 19.115]]}, "run_times": ["melt and quench of 2 cells with the learned potential PET-MAD, 64 runs (168 atoms): 2,907 to 5,144 s each on 4 vCPUs (AMD EPYC).", "r²SCAN relaxation, 128 runs (168 atoms): 144 to 926 s each on 16 vCPUs (AMD EPYC, Intel Xeon).", "HSE06 single point, 4 runs (168 atoms): 432 to 620 s each on 16 vCPUs (AMD EPYC)."]}